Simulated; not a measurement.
{"formula": "Ba2CuTeO6", "space_group": "C2/m", "property": "relaxed structure and ground state", "method": {"name": "rVV10", "program": "VASP 6.6.1", "in_general": "The crystal is relaxed with density functional theory in VASP, a plane-wave PAW code, using rVV10, a nonlocal van der Waals functional, with spin. DFT starts from a learned potential's guess (PET-MAD or PET-OMat) where that lies near the starting structure, and from the starting structure too where the guess goes far. A few collinear magnetic orders are tried wherever a moment survives, and the relaxation keeps the starting symmetry unless such an order lowers it. All this is at 0 K, for perfectly ordered crystals, without zero-point energy, spin–orbit coupling or a Hubbard U. VASP gives the energies, forces and stresses, and our own optimiser moves the atoms and the cell, with the stress corrected for the finite cutoff."}, "structure": {"cell": {"a": 10.501, "b": 5.767, "c": 10.278, "beta": 106.85}, "sites": [["Ba", "4i", 0.1319, 0, 0.388], ["Ba", "4i", 0.2844, 0, 0.85], ["Cu", "4i", 0.4058, 0, 0.2119], ["Te", "2a", 0, 0, 0], ["Te", "2d", 0, 0.5, 0.5], ["O", "4i", 0.1657, 0, 0.1479], ["O", "4i", 0.3605, 0, 0.5933], ["O", "8j", 0.0818, 0.245, 0.9114], ["O", "8j", 0.0987, 0.2684, 0.6336]], "relaxed_in": "rVV10", "starting_structure": "a calculated one from the Open Quantum Materials Database", "before_relaxation": {"space_group": "C2/m", "cell": {"a": 10.242, "b": 5.714, "c": 10.159, "beta": 108.12}, "sites": [["Ba", "4i", 0.1287, 0, 0.3735], ["Ba", "4i", 0.2848, 0, 0.8555], ["Cu", "4i", 0.4066, 0, 0.2169], ["Te", "2a", 0, 0, 0], ["Te", "2d", 0, 0.5, 0.5], ["O", "4i", 0.1859, 0, 0.1251], ["O", "4i", 0.3626, 0, 0.5949], ["O", "8j", 0.0502, 0.2431, 0.8876], ["O", "8j", 0.1046, 0.2678, 0.6326]]}}, "values": {"volume_Å3_per_atom": 14.89, "density_g_per_cm3": 6.26, "formation_energy_eV_per_atom": -1.947, "band_gap_eV": 0.75, "least_direct_gap_eV": 0.85, "magnetic_order": "antiferromagnetic", "net_spin_moment_μB_per_formula_unit": 0.0, "largest_atomic_spin_moment_μB": 0.53}, "notes_on_the_results": {"notes": ["Relaxed Ba₂CuTeO₆: space group C2/m, 20 atoms in the primitive cell, 14.89 Å³ per atom, 6.26 g/cm³", "Neighbours: Ba1 has 10 O at 2.59 to 3.19 Å [2 more O at 3.54 Å]. Ba2 has 11 O (9 at 2.77 to 2.97 and 2 at 3.34 Å) [1 more O at 3.62 Å]. Cu has 6 O (4 at 1.97 to 2.09 and 2 at 2.41 to 2.68 Å). Te1 and Te2 have 6 O at 1.95 to 2.00 Å [TeO₆ octahedron, angles 85 to 95°]. O1 has 1 Te at 1.95 Å, 1 Cu at 2.41 Å and 3 Ba (1 at 2.59 and 2 at 2.93 Å). O2 has 1 Te at 1.97 Å, 1 Cu at 2.68 Å and 4 Ba (1 at 2.70, 2 at 2.89 and 1 at 2.97 Å). O3 has 1 Cu at 1.97 Å, 1 Te at 2.00 Å (Cu–O–Te 159°) and 3 Ba (1 at 2.77, 1 at 2.86 and 1 at 3.34 Å). O4 has 1 Te at 1.98 Å, 1 Cu at 2.09 Å (Te–O–Cu 88°) and 4 Ba at 2.83 to 3.19 Å. The shortest Cu–Te distance is 2.84 Å, Ba–Cu 3.46 Å and Ba–Te 3.53 Å.", "DFT ends in this structure both from the starting structure and from a learned potential's guess.", "Formation energy: −1.947 eV per atom, from bcc Ba (space group Im-3m), fcc Cu (space group Fm-3m), trigonal Te (space group P3_121) and O₂ molecules.", "Magnetism: antiferromagnetic, with no net moment. Spins are opposed in all of the Cu–Cu pairs at 5.28 Å and in half at 5.45 Å. The spins form (110) layers 0.9 to 4.1 Å apart, two up and two down. The moments within atomic spheres, whose radii are about 0.4 of each atom's shortest bond and so grow with it, are Cu ±0.53, O3 ±0.04, O4 ±0.09 μB.", "This is the lowest state found from 13 collinear starts. On the structure relaxed from parallel spins, rougher runs with fewer k-points give the states these energies in meV per Cu, by the share of Cu–Cu pairs that are opposed: this order (all at 5.27 Å, half at 5.45 Å and all at 5.67 Å), −25; none at 5.27 Å, half at 5.45 Å and all at 5.67 Å, −18.8; all at 5.27 Å, half at 5.45 Å and none at 5.67 Å, −16.8; none at 5.27 Å, half at 5.45 Å and none at 5.67 Å, −15.3; parallel, 0. With each relaxed and with the full k-points, this state lies 25 meV per Cu below parallel spins. The list leaves out further states, from −9.8 up.", "Band gap (rVV10): 0.75 eV, indirect. The least direct gap is 0.85 eV. That is in the zone of the magnetic cell, which is twice as large as the crystal's primitive cell and folds its bands."]}, "run_times": {"this_calculation": ["VASP, rVV10 single point, 19 runs: from 60 s (20 atoms, 32 k-points, light settings) to 13 min (40 atoms, 40 k-points, spin-polarised) on 32 vCPUs, summing to 88 min.", "The learned potential PET-OMat, finite-difference Hessian to precondition DFT's relaxation, 3 runs: from 13 s (20 atoms) to 14 s (40 atoms) on 4 vCPUs, summing to 41 s.", "VASP, rVV10 relaxation, 3 runs (spin-polarised): from 14 min (20 atoms, 32 k-points, 9 steps) to 19 min (40 atoms, 16 k-points, 3 steps) on 32 vCPUs, summing to 48 min.", "VASP, rVV10 single point with band energies (40 atoms, 40 k-points, bands at 182 k-points, spin-polarised): 81 min on 32 vCPUs (AMD EPYC).", "Together these used 116 vCPU-hours."]}}